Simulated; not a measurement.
{"formula": "HgCdBr3", "space_group": "C2/m", "property": "band gap", "method": {"name": "HSE06, without phonons or spin–orbit coupling, but for the values that name the coupling", "program": "dft", "known_error": "In our tests on 31 oxides and halides of Zn, Cd, Ga, In, Ge, Sn or Sb, HSE06's gap was nearly always narrower than the measured one, by 0.55 eV on average."}, "notes": ["The change that spin–orbit coupling makes to the gap is from HSE06 made self-consistent with it.", "Coordinates of k are in the reciprocal axes of the conventional cell."], "values": {"band_gap_eV": 3.52, "gap_type": "direct", "valence_top_at": "zone-boundary point k = (1, 0, −0.5)", "conduction_bottom_at": "zone-boundary point k = (1, 0, −0.5)", "least_direct_gap_eV": 3.52, "band_gap_with_spin_orbit_eV": 3.5, "least_direct_gap_with_spin_orbit_eV": 3.5}, "structure": {"cell": {"a": 12.283, "b": 5.664, "c": 8.435, "beta": 96.27}, "sites": [["Hg", "4i", 0.0949, 0, 0.4482], ["Cd", "4i", 0.3568, 0, 0.0616], ["Br", "4i", 0.1474, 0, 0.9252], ["Br", "4i", 0.2915, 0, 0.3704], ["Br", "4i", 0.4409, 0, 0.7762]], "relaxed_in": "r²SCAN+rVV10", "starting_structure": "a calculated one from the Alexandria database"}, "ground_state": {"method": "r²SCAN+rVV10", "program": "dft", "energy_above_hull_meV_per_atom": 30, "band_gap_eV": 2.85, "band_gap_with_spin_orbit_eV": 2.83, "magnetic_order": "none"}, "run_times": {"this_property": ["HSE06 single point with band energies, 2 runs (10 atoms): 12 s (18 k-points, bands at 1 k-point) and 30 s (36 k-points, bands at 6 k-points) on 16 vCPUs (Intel Xeon).", "HSE06+SOC single point with band energies (10 atoms, 18 k-points, bands at 1 k-point): 81 s on 16 vCPUs (Intel Xeon).", "Together these used 33 vCPU-minutes."]}}